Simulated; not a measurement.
{"formula": "CuMg2IrO6", "space_group": "P2_1/c", "property": "magnetic ground state among collinear orders", "method": {"name": "r²SCAN", "program": "dft", "known_error": "On oxides and halides that come out as metals without a U in our tests, it told rightly whether a magnet has a net moment or is an antiferromagnet in 25 of 44, and gave moments to 32 of 38 that have no magnetic order. Its competing phases and elements may have used one too. Put on one zero, their energies agreed within 0.13 meV per atom in nine of ten, but about one magnetic run in fifty ended in another state."}, "notes": ["The moments are spins alone, and a site's is that within a sphere whose radius is about 0.4 of its atom's shortest bond. That holds only a third to three quarters of a 4d or 5d ion's spin.", "A label such as O1 counts that element's sites, in the structure's order.", "The values with spin–orbit coupling rest on a further run, with no atom moved and the spins started along c. All the others leave it out.", "Without a U, r²SCAN can turn an insulating oxide or halide with moments into a metal.", "The magnetic orders were compared without spin–orbit coupling, which is strong on Ir, and can change which is lowest.", "r²SCAN can give a metal moments that are too large, or that the real one lacks, and can choose the wrong order."], "caution": "Some of these results are doubtful; see the notes after them.", "structure": {"cell": {"a": 4.816, "b": 5.075, "c": 9.626, "beta": 118.68}, "sites": [["Cu", "2a", 0, 0, 0], ["Mg", "4e", 0.2024, 0.0663, 0.7437], ["Ir", "2d", 0.5, 0, 0.5], ["O", "4e", 0.1198, 0.2054, 0.4276], ["O", "4e", 0.1958, 0.7022, 0.401], ["O", "4e", 0.4665, 0.0893, 0.2999]], "relaxed_in": "r²SCAN", "starting_structure": "a calculated one from the Materials Project"}, "values": {"magnetic_order": "antiferromagnetic", "kind_of_order_is_decided_in_this_method": true, "net_moment_μB_per_formula_unit": 0.0, "site_moments_μB": {"Cu": [0.31, -0.31], "Ir": [0.89, -0.89], "O1": [0.12, -0.12], "O3": [0.24, -0.24]}, "with_spin_orbit": {"sizes_of_spin_moments_μB": {"Cu": 0.32, "Ir": 0.82, "O": {"from": 0.02, "to": 0.22}}}, "without_it_on_the_same_k_points": {"sizes_of_spin_moments_μB": {"Cu": 0.31, "Ir": 0.89, "O": {"from": 0.01, "to": 0.24}}}, "list_of_orders": [{"order": "the ground state's order (spins opposed in none of the Ir–Ir pairs at 4.81 Å, none at 5.07 Å and all at 5.45 Å)", "energy_meV_per_magnetic_atom": -21}, {"order": "spins opposed in none of the Ir–Ir pairs at 4.81 Å, none at 5.07 Å and half at 5.45 Å", "energy_meV_per_magnetic_atom": -11.4}, {"order": "parallel spins", "energy_meV_per_magnetic_atom": 0}, {"order": "spins opposed in none of the Ir–Ir pairs at 4.81 Å, all at 5.07 Å and half at 5.45 Å", "energy_meV_per_magnetic_atom": 1.3}, {"order": "spins opposed in all of the Ir–Ir pairs at 4.81 Å, none at 5.07 Å and all at 5.45 Å", "energy_meV_per_magnetic_atom": 4.3}]}, "ground_state": {"method": "r²SCAN", "program": "dft", "energy_above_hull_meV_per_atom": 47}, "notes_on_the_results": {"notes": ["By their coarse meshes of k-points, the list's energies can be several meV off.", "Spins are parallel out to 5.07 Å, and opposed in all of the Ir–Ir pairs at 5.44 Å and in all at 5.53 Å. The spins form alternating (001) layers, 4.2 Å apart.", "This is the lowest state found from 20 collinear starts. The list's distances and energies, per Ir, are from rougher runs with fewer k-points, on the structure relaxed from parallel spins. With the two compared states relaxed and with the full k-points, this state lies 22 meV per Ir below parallel spins. The list leaves out further states, from +12.4 up."]}}